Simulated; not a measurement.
{"formula": "MgCdZn2Se4", "space_group": "I-42m", "property": "Raman spectrum", "method": {"name": "harmonic modes at Γ, from force constants by displacements in r²SCAN+rVV10, and Born charges and Raman tensors by perturbation theory in r²SCAN, with Placzek's formula for a powder's areas at 532 nm and 300 K, off resonance", "program": "The DFT code, with our own scripts for the modes, their symmetries and their areas", "known_error": "In our tests on 40 insulators, half of 110 measured Raman lines were met within 1.4%, and nine in ten within 7%; the line of largest area was the one that is measured strongest in 8 of 10 crystals (whose spectra we took from memory), and no efficiency was set against a measured one."}, "notes": ["Strongest means of largest area. Widths aren't calculated, and a narrow line may stand taller.", "Only a few kinds of bond are examined in naming a mode's motion, so it may also stretch others.", "The remaining notes are on the crystal's structure and ground state.", "The gap in r²SCAN+rVV10 is typically 20 to 30% too narrow, by our tests."], "caution": "Some of these results are doubtful; see the notes after them.", "values": {"lines_allowed_by_symmetry": 14, "strongest_line_cm-1": 74, "strongest_line_percent_of_area": 40, "strongest_line_efficiency_1e-9_per_cm_per_sr": 110, "total_efficiency_1e-9_per_cm_per_sr": 280, "lines": [{"frequency_cm-1": 58, "symmetry": "E", "area_percent_of_strongest": 34, "kinetic_energy_and_motion": "Cd 37%, Se 34%, Zn 27%"}, {"frequency_cm-1": 74, "symmetry": "B2", "area_percent_of_strongest": 100, "kinetic_energy_and_motion": "Cd 46%, Se 41%"}, {"frequency_cm-1": 77, "symmetry": "B1", "area_percent_of_strongest": "<1", "kinetic_energy_and_motion": "Zn 70%, Se 30%"}, {"frequency_cm-1": 93, "symmetry": "E", "area_percent_of_strongest": 40, "kinetic_energy_and_motion": "Se 53%, Zn 30%"}, {"frequency_cm-1": 170, "symmetry": "E", "area_percent_of_strongest": 3, "kinetic_energy_and_motion": "Zn 36%, Cd 32%, Se 30%"}, {"frequency_cm-1": 170, "symmetry": "A1", "area_percent_of_strongest": 12, "kinetic_energy_and_motion": "Se 100%"}, {"frequency_cm-1": 188, "symmetry": "A1", "area_percent_of_strongest": 27, "kinetic_energy_and_motion": "Se 100%"}, {"frequency_cm-1": 192, "symmetry": "B2", "area_percent_of_strongest": 15, "kinetic_energy_and_motion": "Se 45%, Cd 31%, Zn 20%"}, {"frequency_cm-1": 196, "symmetry": "E", "area_percent_of_strongest": "<1", "kinetic_energy_and_motion": "Se 51%, Zn 44%; stretches Zn–Se"}, {"frequency_cm-1": 198, "symmetry": "B2", "area_percent_of_strongest": "<1", "kinetic_energy_and_motion": "Zn 55%, Se 42%; stretches Zn–Se"}, {"frequency_cm-1": 201, "symmetry": "E", "area_percent_of_strongest": 4, "kinetic_energy_and_motion": "Se 58%, Zn 40%; stretches Zn–Se"}, {"frequency_cm-1": 205, "symmetry": "B1", "area_percent_of_strongest": 8, "kinetic_energy_and_motion": "Se 70%, Zn 30%; stretches Zn–Se"}, {"frequency_cm-1": 285, "symmetry": "E", "area_percent_of_strongest": 3, "kinetic_energy_and_motion": "Mg 80%, Se 20%; stretches Mg–Se"}, {"frequency_cm-1": 311, "symmetry": "B2", "area_percent_of_strongest": "<1", "kinetic_energy_and_motion": "Mg 82%, Se 18%; stretches Mg–Se"}], "optical_modes_by_where_symmetry_allows_them": {"Raman": "2A1 + 2B1", "Raman and infrared": "4B2 + 6E", "neither Raman nor infrared": "A2"}, "mean_electronic_permittivity": 5.77}, "structure": {"cell": {"a": 5.795, "c": 11.774}, "sites": [["Mg", "2a", 0, 0, 0], ["Cd", "2b", 0, 0, 0.5], ["Zn", "4d", 0, 0.5, 0.25], ["Se", "8i", 0.2438, 0.2438, 0.1343]], "relaxed_in": "r²SCAN+rVV10", "starting_structure": "a calculated one from the Alexandria database"}, "ground_state": {"method": "r²SCAN+rVV10", "program": "dft", "energy_above_hull_meV_per_atom": 22, "magnetic_order": "none"}, "notes_on_the_results": {"notes": ["In the vibration at 74 cm⁻¹, with the largest move of an atom taken as 0.1 Å, the first-order changes of length include −0.03 to +0.03 Å for Cd–Se (2.63 Å long).", "With a least direct gap of only 1.91 eV in r²SCAN+rVV10, the Raman strengths are rough, and in our test a gap of 1.2 eV gave ZnO the wrong strongest line. They grow fast as a gap narrows, so any error in the gap shows in them, and a laser of 2.33 eV that is near the real gap, or above it, gives other strengths, by resonance.", "Polar modes are given at their transverse frequencies, with only the Raman area that is scattered within about 15 cm⁻¹ of those. Their longitudinal and oblique waves scatter at other frequencies, up to 329 cm⁻¹, and are left out of the lines, the total and the shares.", "A separate calculation of its harmonic spectrum, by frozen waves, found no imaginary mode at its own wavevectors."]}, "run_times": {"this_property": ["r²SCAN+rVV10 finite-difference Γ-point phonons with their ground state (8 atoms, 75 k-points): 38 s on 16 vCPUs (AMD EPYC).", "r²SCAN DFPT permittivity and Born charges with their ground state (8 atoms, 75 k-points, further k-points of its own for the field's response): 64 s on 4 vCPUs (AMD EPYC).", "r²SCAN DFPT Raman tensors and χ⁽²⁾ with their ground state (8 atoms, 4×4×4 k-mesh, 7×7×7 k-mesh for the density and further k-points of its own for the field's response): 3.2 min on 16 vCPUs (AMD EPYC).", "Together these used 66 vCPU-minutes."]}}